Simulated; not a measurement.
{"formula": "Cs3Mo6O2(PO4)2(P2O7)4", "space_group": "P-1", "property": "magnetic ground state among collinear orders", "method": {"name": "r²SCAN+U (U = 2.7 eV on Mo)", "program": "dft", "known_error": "On oxides and halides with a U in our tests, it told rightly whether a magnet has a net moment or is an antiferromagnet in 158 of 184, missed measured ordered moments by 0.3 μB on average, and gave an order to 10 of 11 that really have none. Its competing phases and elements may have used any of our builds. Put on one zero, their energies agreed within 0.13 meV per atom in nine of ten, but about one magnetic run in fifty ended in another state."}, "notes": ["The moments are spins alone, and a site's is that within a sphere whose radius is about 0.4 of its atom's shortest bond. That holds only a third to three quarters of a 4d or 5d ion's spin.", "A label such as Mo1 counts that element's sites, in the structure's order.", "The polarisation is averaged over about 0.1 eV."], "caution": "Some of these results are doubtful; see the notes after them.", "structure": {"cell": {"a": 6.473, "b": 9.554, "c": 14.324, "alpha": 89.86, "beta": 91.44, "gamma": 105.96}, "sites": [["Cs", "1a", 0, 0, 0], ["Cs", "2i", 0.0381, 0.3752, 0.2842], ["Mo", "2i", 0.2648, 0.3351, 0.6126], ["Mo", "2i", 0.2832, 0.3697, 0.8639], ["Mo", "2i", 0.3794, 0.0407, 0.2499], ["P", "2i", 0.157, 0.0461, 0.7467], ["P", "2i", 0.2598, 0.7171, 0.1129], ["P", "2i", 0.286, 0.7648, 0.4105], ["P", "2i", 0.4883, 0.7195, 0.9388], ["P", "2i", 0.4945, 0.7032, 0.5753], ["O", "2i", 0.0237, 0.6326, 0.1033], ["O", "2i", 0.0539, 0.674, 0.4127], ["O", "2i", 0.071, 0.0558, 0.2447], ["O", "2i", 0.175, 0.128, 0.6535], ["O", "2i", 0.2129, 0.1489, 0.8313], ["O", "2i", 0.2572, 0.3947, 0.7352], ["O", "2i", 0.2888, 0.8509, 0.1716], ["O", "2i", 0.2952, 0.2848, 0.4753], ["O", "2i", 0.3021, 0.9436, 0.7474], ["O", "2i", 0.3224, 0.9144, 0.3685], ["O", "2i", 0.3354, 0.3178, 0.0019], ["O", "2i", 0.3362, 0.7743, 0.0101], ["O", "2i", 0.3472, 0.5491, 0.573], ["O", "2i", 0.3456, 0.5921, 0.8853], ["O", "2i", 0.3667, 0.7983, 0.5181], ["O", "2i", 0.3914, 0.6145, 0.1439], ["O", "2i", 0.4172, 0.6699, 0.3697], ["O", "2i", 0.4191, 0.1505, 0.1218], ["O", "2i", 0.4653, 0.237, 0.3268]], "relaxed_in": "r²SCAN+U (U = 2.7 eV on Mo)", "starting_structure": "a measured one from the Crystallography Open Database"}, "values": {"magnetic_order": "ferromagnetic", "kind_of_order_is_decided_in_this_method": false, "net_moment_μB_per_formula_unit": 13.0, "magnetisation_T": 0.18, "site_moments_μB": {"Mo1": 0.97, "Mo2": 1.1, "Mo3": 1.48, "O6": -0.2}, "spin_polarisation_at_fermi_level_percent": 100, "whole_band_gap_of_the_insulating_spin_eV": 4.38, "list_of_orders": [{"order": "parallel spins", "energy_meV_per_magnetic_atom": 0}, {"order": "spins opposed in none of the Mo1–Mo2 pairs at 3.61 Å, none of the Mo1–Mo1 pairs at 4.98 Å, all of the Mo2–Mo2 pairs at 4.99 Å and none of the Mo2–Mo3 pairs at 5.70 Å", "energy_meV_per_magnetic_atom": 0.3}, {"order": "spins opposed in none of the Mo1–Mo2 pairs at 3.61 Å, none of the Mo1–Mo1 pairs at 4.98 Å, all of the Mo2–Mo2 pairs at 4.99 Å and all of the Mo2–Mo3 pairs at 5.70 Å", "energy_meV_per_magnetic_atom": 0.4}, {"order": "spins opposed in all of the Mo1–Mo2 pairs at 3.61 Å, all of the Mo1–Mo1 pairs at 4.98 Å, all of the Mo2–Mo2 pairs at 4.99 Å and all of the Mo2–Mo3 pairs at 5.70 Å", "energy_meV_per_magnetic_atom": 81}]}, "ground_state": {"method": "r²SCAN+U", "program": "dft", "energy_above_hull_meV_per_atom": 0}, "notes_on_the_results": {"notes": ["By their coarse meshes of k-points, the list's energies can be several meV off.", "The magnetic order is undecided, since the lowest states are too close to rank with confidence. One of them has opposed spins and no net moment, and the values are for another. The pairs that O bridges at over 140° are Mo–O–Mo at 3.61 Å (152°).", "This is the lowest state found from 44 collinear starts. The list's distances and energies, per Mo, are from rougher runs with fewer k-points, on the structure relaxed from parallel spins. The list leaves out further states, from +0.7 up.", "The electrons with a U may settle in several states, and this is the lowest that a search found in this cell.", "The ground state's Fermi level lies about 0.2 eV below a gap of about 0.6 eV, with 1 hole between them for every 57 atoms. It is a half-metal, with its gap in the minority spin.", "The crystal comes out as a metal with its U, which suits insulators: a U favours moments, and an order of charges or orbitals that would open a gap can be missed."]}}